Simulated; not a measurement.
{"formula": "ScAl7N8", "space_group": "Cm", "property": "a dopant's or impurity's charge states, levels and formation energy", "of": {"defect": "Cd on Sc's site"}, "series": ["Guests on Sc's site in ScAl7N8 (Cm)", "Cd on Sc's site in different crystals"], "results": {"r²SCAN": {"method": {"name": "r²SCAN supercell at one k-point, searched from several starting structures in PBEsol, corrected for its size, and set against HSE06's band edges, with the energies of the states that are stable or nearly so from a larger supercell of 128 atoms", "program": "VASP 6.6.1 for the supercells and the alignment of the band edges, and our DFT code for the host's permittivities, gap in HSE06 and competing phases, with our own scripts for the search, the relaxations and the size correction", "known_error": "As it's run here, 23 levels of single acceptors were 0.20 eV from measured ones on average, or 48% of their mean depth, and mostly too deep. It gave no value for 1 more, which may be the harder ones. The tests of the method as it's run here weren't blind: the calculation, and our rules for which values count, were refined after results on those cases had been seen, though nothing was fitted to them. With earlier builds and no larger supercell, a blind test missed our pass mark on 15 acceptors, whose depths were 0.20 eV from measured ones on average (75% of the mean depth), and mostly too large. Localised holes have come out as much as 0.8 eV too deep, which for Zn in Ga₂O₃ was 108% of the measured depth. Formation energies were checked only for 8 interstitial 3d metals in Si, and were 0.43 eV (16%) from measured ones on average, and mostly too low.", "formation_energies": "They are VASP's, all lowered by 0.02 eV, which is our DFT code's difference from it on single points at a charge of −1, each with its own elements. That is because VASP's PAW files here are lighter."}, "values": {"host_band_gap_in_HSE06_eV": 5.35, "stable_charges": [1, 0, -1], "transition_levels": [{"charges": "+1/0", "above_valence_band_eV": null, "below_conduction_band_eV": null}, {"charges": "0/-1", "rests_on": "the carrier's orbital in the distorted cell without it, which avoids self-interaction", "above_valence_band_eV": 1.46, "below_conduction_band_eV": 3.89, "kind": "hole localised at the defect"}], "formation_energy_with_fermi_level_at_valence_band_top_eV": {"+3": 3.43, "+1": null, "0": 3.0, "-1": 4.46}, "formation_energy_with_fermi_level_in_mid_gap_eV": 1.79, "growth_for_these_energies": {"favours_the_defect": "most", "chemical_potentials_from_elements_at_0_K_eV": {"Cd": 0.0, "Sc": -3.33}, "in_equilibrium_with": ["the phases into which the crystal would decompose, in its place", "elemental Cd", "N₂ gas at 1000 K and 1 bar", "solid ScN from the Materials Project"]}, "unpaired_electrons": {"+1": 2, "0": 1, "-1": 0}}, "bader_charges": {"method": "Bader's partition of r²SCAN's density in our DFT code, on VASP's structures and spins, in units of e. They are usually much smaller than formal charges.", "by_the_cell's_charge": {"+1": {"guest": 1.03, "atom_that_it_replaces": 1.87, "nearest_neighbours": [{"element": "N", "count": 4, "mean_charge": -2.04, "in_the_perfect_crystal": -2.34}]}, "−1": {"guest": 0.94, "atom_that_it_replaces": 1.87, "nearest_neighbours": [{"element": "N", "count": 4, "mean_charge": -2.31, "in_the_perfect_crystal": -2.34}]}}}, "second_code": {"method": "Our DFT code repeated the stable states in r²SCAN as single points on VASP's structures and spins, with its own PAW files and its own energies of the elements. It then searched each for a lower electronic state, with the spin free and the atoms held. The structures, the band edges, any change in a larger supercell and any hydrogen-like estimate are taken from the first calculation, so those aren't checked. For a localised carrier only the closed shell at its structure was repeated, since its energy is taken from that.", "levels_above_valence_band": {"(0/−1)": {"VASP_eV": 1.46, "dft_eV": 1.44, "difference_as_percent_of_the_gap": -0.4}}, "formation_energy_from_the_elements_in_mid_gap": {"VASP_eV": 5.14, "dft_eV": 5.12, "difference_as_percent": -0.4}, "search_by_charge": {"+1": "It found no state more than 0.05 eV lower.", "−1": "It found no state more than 0.05 eV lower."}}}, "HSE06": {"method": {"name": "HSE06 supercell at one k-point, with the atoms relaxed from where r²SCAN left them after a search in PBEsol, and corrected for its size, with r²SCAN's changes of energy in a larger supercell of 128 atoms", "program": "Our DFT code, after the semilocal runs in VASP 6.6.1, with our own scripts for the search, the relaxations and the size correction", "known_error": "As it's run here, 22 levels of single acceptors were 0.12 eV from measured ones on average, or 29% of their mean depth. It gave no value for 2 more, which may be the harder ones. The tests of the method as it's run here weren't blind: the calculation, and our rules for which values count, were refined after results on those cases had been seen, though nothing was fitted to them. It usually binds a localised hole less deeply than the study in r²SCAN does."}, "values": {"host_band_gap_eV": 5.35, "stable_charges": null, "transition_levels": [{"charges": "+1/0", "above_valence_band_eV": null, "below_conduction_band_eV": null}, {"charges": "0/-1", "above_valence_band_eV": 1.17, "below_conduction_band_eV": 4.18}], "capture_of_a_carrier": {"charge_before": 0, "captures": "electron", "zero_phonon_line_eV": 4.18, "relaxation_energy_eV": 0.6, "mean_phonon_energy_meV": 76, "huang_rhys_factor": 8.0, "classical_barrier_to_nonradiative_capture_eV": 5.3, "emission_peak_if_radiative_eV": 3.58, "emission_width_at_300_K_eV": 0.53}}}, "DD-RSH-CAM": {"method": {"name": "DD-RSH-CAM supercell at one k-point, with the atoms relaxed from where r²SCAN left them after a search in PBEsol, and corrected for its size, with r²SCAN's changes of energy in a larger supercell of 128 atoms", "program": "Our DFT code, after the semilocal runs in VASP 6.6.1, with our own scripts for the search, the relaxations and the size correction", "known_error": "As it's run here, 20 levels of single acceptors were 0.53 eV from measured ones on average, or 122% of their mean depth, and mostly too deep. We count that as a miss. It gave no value for 4 more, which may be the harder ones. The tests of the method as it's run here weren't blind: the calculation, and our rules for which values count, were refined after results on those cases had been seen, though nothing was fitted to them. Localised holes have come out over 1 eV too deep, which for Li in MgO is over 150% of the measured depth."}, "values": {"host_band_gap_eV": 6.0, "stable_charges": null, "transition_levels": [{"charges": "+1/0", "above_valence_band_eV": null, "below_conduction_band_eV": null}, {"charges": "0/-1", "above_valence_band_eV": 1.72, "below_conduction_band_eV": 4.28}], "capture_of_a_carrier": {"charge_before": 0, "captures": "electron", "zero_phonon_line_eV": 4.28, "relaxation_energy_eV": 0.71, "mean_phonon_energy_meV": 73, "huang_rhys_factor": 9.7, "classical_barrier_to_nonradiative_capture_eV": 4.46, "emission_peak_if_radiative_eV": 3.57, "emission_width_at_300_K_eV": 0.57}}}}, "agreement": "This defect has no settled list of stable charges in HSE06 or DD-RSH-CAM, so the functionals aren't compared on those, or on whether it has donor or acceptor levels. The one level that can be compared is (0/−1): r²SCAN, HSE06 and DD-RSH-CAM put it 27%, 22% and 29% of the way up their gaps, and differ by 7% of the gap. Levels that aren't settled in r²SCAN, HSE06 and DD-RSH-CAM are left out of this comparison, and may differ more. These results aren't independent: the hybrids start from r²SCAN's structures and spins, or from each other's, and try no other charge, and r²SCAN takes HSE06's band edges.", "formation_energy_from_the_elements_in_mid_gap": {"about": "The guest comes from its element at 0 K, and any atom that it replaces returns to its own, so no compound limits their chemical potentials. The Fermi level is in the middle of HSE06's gap, and each method has its own lowest charge there. The elements have r²SCAN's structures and magnetic orders in each method, but for weak moments and moves worth under 0.05 eV, and any change that r²SCAN found in a larger supercell is added in each. Unless it's noted otherwise, the r²SCAN and rev-vdW-DF2 values are VASP's, shifted by our DFT code's difference from it on single points in r²SCAN. The HSE06 value comes from the same code and supercells as its levels, with no dispersion forces. The rev-vdW-DF2 value comes from single points in VASP on r²SCAN's structures and spins, at each charge within 0.5 eV of the lowest in r²SCAN. HSE06's and rev-vdW-DF2's formation energies haven't been checked against measurements. HSE06's value rests on elemental Sc, and a hybrid is poorly suited to a metal with partly filled d bands.", "r²SCAN": {"program": "VASP, shifted towards our DFT code", "charge": -1, "energy_eV": 5.12}, "HSE06": {"program": "our DFT code", "charge": -1, "energy_eV": 5.21, "by_charge_with_fermi_level_at_valence_band_top_eV": {"0": 6.72, "−1": 7.89}}, "rev-vdW-DF2": {"program": "VASP, shifted towards our DFT code", "charge": -1, "energy_eV": 4.94}, "agreement": {"on_the_sign": "they agree", "spread_eV": 0.27, "spread_as_percent_of_the_mean_size": 5}}, "explaining_quantities": {"about": "These are for the first supercell, and the charges that came out stable, except those whose energy is only an estimate. Each functional relaxes from the last one's structure, and stops once it's predicted to gain under 8 meV more (16 in r²SCAN, after its first step), so distances may be a few hundredths of an Å off its own minimum, or still the last one's. One k-point can split bonds that should be equal, by as much as 6% for a soft centre in a narrow gap, and so a splitting of that size doesn't show a real distortion. A guest's move off its site may be false too. Orbitals are Kohn–Sham ones at the supercell's one k-point, which misses the band edges, and count from that functional's own valence-band top with no correction for the cell's charge, so they aren't transition levels. The nearest atoms needn't all be bonded.", "host_band_edges_on_r²SCAN's_structure_with_the_mean_potentials_aligned": {"r²SCAN": {"valence_band_top_eV": 0.0, "conduction_band_bottom_eV": 4.67}, "HSE06": {"valence_band_top_eV": -0.62, "conduction_band_bottom_eV": 4.72}}, "host_static_permittivity_in_r²SCAN_principal_values": [8.4, 8.5, 10.1], "r²SCAN": {"moments_and_shares": "within VASP's atomic spheres", "nearest_atoms_of_the_replaced_atom_Å": {"N": [2.03, 2.03, 2.04, 2.07]}, "by_charge": {"+1": {"is_settled": false, "nearest_atoms_Å": {"N": [2.08, 2.17, 2.17, 2.18]}, "guest_off_its_site_Å": 0.09, "largest_move_of_a_host_atom_Å": 0.15, "the_cell's_moment_μB": 2, "moment_on_the_guest_μB": 0.12, "highest_filled_orbital": {"eV": 0.27, "percent_on_the_guest": 14}, "lowest_empty_orbital": {"eV": 0.58, "percent_on_the_guest": 14}}, "0": {"nearest_atoms_Å": {"N": [2.12, 2.13, 2.16, 2.2]}, "guest_off_its_site_Å": 0.11, "largest_move_of_a_host_atom_Å": 0.18, "percent_of_the_trapped_carrier_on_the_guest": 15}, "-1": {"no_atom_moved_in_this_functional": true, "nearest_atoms_Å": {"N": [2.16, 2.16, 2.16, 2.18]}, "guest_off_its_site_Å": 0.09, "largest_move_of_a_host_atom_Å": 0.2, "the_cell's_moment_μB": 0, "highest_filled_orbital": {"eV": 0.61, "percent_on_the_guest": 14}, "lowest_empty_orbital": {"eV": 5.34, "percent_on_the_guest": 2}}}}, "HSE06": {"moments_and_shares": "Hirshfeld's and Voronoi's, in our DFT code", "nearest_atoms_of_the_replaced_atom_Å": {"N": [2.02, 2.02, 2.03, 2.07]}, "by_charge": {"+2": {"is_settled": false, "nearest_atoms_Å": {"N": [2.14, 2.14, 2.14, 2.17]}, "guest_off_its_site_Å": 0.02, "largest_move_of_a_host_atom_Å": 0.12, "the_cell's_moment_μB": 3, "moment_on_the_guest_μB": 0.25, "highest_filled_orbital": {"eV": -0.12, "percent_on_the_guest": 0}, "lowest_empty_orbital": {"eV": 1.17, "percent_on_the_guest": 10}}, "+1": {"is_settled": false, "nearest_atoms_Å": {"N": [2.07, 2.15, 2.17, 2.18]}, "guest_off_its_site_Å": 0.09, "largest_move_of_a_host_atom_Å": 0.13, "the_cell's_moment_μB": 2, "moment_on_the_guest_μB": 0.17, "highest_filled_orbital": {"eV": 0.26, "percent_on_the_guest": 9}, "lowest_empty_orbital": {"eV": 1.28, "percent_on_the_guest": 10}}, "0": {"is_settled": false, "nearest_atoms_Å": {"N": [2.11, 2.11, 2.14, 2.23]}, "guest_off_its_site_Å": 0.11, "largest_move_of_a_host_atom_Å": 0.16, "the_cell's_moment_μB": 1, "moment_on_the_guest_μB": 0.09, "highest_filled_orbital": {"eV": 0.43, "percent_on_the_guest": 9}, "lowest_empty_orbital": {"eV": 1.55, "percent_on_the_guest": 10}}, "-1": {"is_settled": false, "no_atom_moved_in_this_functional": true, "nearest_atoms_Å": {"N": [2.15, 2.15, 2.15, 2.18]}, "guest_off_its_site_Å": 0.09, "largest_move_of_a_host_atom_Å": 0.2, "the_cell's_moment_μB": 0, "highest_filled_orbital": {"eV": 0.56, "percent_on_the_guest": 10}, "lowest_empty_orbital": {"eV": 6.16, "percent_on_the_guest": 3}}}}, "DD-RSH-CAM": {"moments_and_shares": "Hirshfeld's and Voronoi's, in our DFT code", "nearest_atoms_of_the_replaced_atom_Å": {"N": [2.02, 2.02, 2.03, 2.07]}, "by_charge": {"+2": {"is_settled": false, "nearest_atoms_Å": {"N": [2.15, 2.15, 2.16, 2.19]}, "guest_off_its_site_Å": 0.02, "largest_move_of_a_host_atom_Å": 0.14, "the_cell's_moment_μB": 3, "moment_on_the_guest_μB": 0.21, "highest_filled_orbital": {"eV": -0.15, "percent_on_the_guest": 0}, "lowest_empty_orbital": {"eV": 2.33, "percent_on_the_guest": 10}}, "+1": {"is_settled": false, "nearest_atoms_Å": {"N": [2.07, 2.17, 2.2, 2.2]}, "guest_off_its_site_Å": 0.1, "largest_move_of_a_host_atom_Å": 0.13, "the_cell's_moment_μB": 2, "moment_on_the_guest_μB": 0.13, "highest_filled_orbital": {"eV": 0.38, "percent_on_the_guest": 10}, "lowest_empty_orbital": {"eV": 2.38, "percent_on_the_guest": 10}}, "0": {"is_settled": false, "nearest_atoms_Å": {"N": [2.11, 2.11, 2.14, 2.28]}, "guest_off_its_site_Å": 0.12, "largest_move_of_a_host_atom_Å": 0.16, "the_cell's_moment_μB": 1, "moment_on_the_guest_μB": 0.07, "highest_filled_orbital": {"eV": 0.44, "percent_on_the_guest": 8}, "lowest_empty_orbital": {"eV": 2.71, "percent_on_the_guest": 10}}, "-1": {"is_settled": false, "nearest_atoms_Å": {"N": [2.15, 2.15, 2.15, 2.18]}, "guest_off_its_site_Å": 0.07, "largest_move_of_a_host_atom_Å": 0.18, "the_cell's_moment_μB": 0, "highest_filled_orbital": {"eV": 0.55, "percent_on_the_guest": 8}, "lowest_empty_orbital": {"eV": 6.97, "percent_on_the_guest": 3}}}}}, "structure": {"host": {"relaxed_in": "r²SCAN", "relaxed_by": "our DFT code", "cell": {"a": 10.037, "b": 6.322, "c": 7.426, "beta": 132.42}, "sites": [["Sc", "2a", 0, 0, 0], ["Al", "2a", 0.0914, 0, 0.6677], ["Al", "2a", 0.5068, 0, 0.0055], ["Al", "2a", 0.5827, 0, 0.6645], ["Al", "4b", 0.2545, 0.253, 0.5017], ["Al", "4b", 0.3413, 0.2476, 0.1728], ["N", "2a", 0.2063, 0, 1.0004], ["N", "2a", 0.2828, 0, 0.6684], ["N", "2a", 0.7005, 0, 0.0034], ["N", "2a", 0.7621, 0, 0.6476], ["N", "4b", 0.0329, 0.2643, 0.1804], ["N", "4b", 0.4455, 0.2523, 0.5034]], "starting_structure": "an ordered model of a disordered alloy, made by putting other elements into a structure from the Materials Project or the Crystallography Open Database and relaxing it with the learned potential PET-OMat"}, "defect_in_r²SCAN": {"supercell_vectors_Å": [[-5.012, 6.322, 5.48], [5.012, 6.322, -5.48], [-5.026, 6.322, -5.484]], "the_16_nearest_atoms_from_the_guest_by_charge_Å": {"+1, not settled": [["N", -0.73, -0.01, -1.95], ["N", 2.16, 0.0, 0.1], ["N", -0.65, 1.74, 1.12], ["N", -0.66, -1.75, 1.12], ["Al", 2.53, 0.0, -1.78], ["Al", -0.02, 1.56, -2.67], ["N", -3.1, 0.0, 0.07], ["Al", -0.02, -1.57, -2.67], ["Al", -2.59, -0.01, -1.78], ["Al", -2.56, 1.57, 1.01], ["Al", 2.54, 1.59, 1.04], ["Al", 2.53, -1.6, 1.04], ["Al", -2.56, -1.58, 1.01], ["Al", 0.01, 3.18, 0.07], ["Al", 0.01, -3.19, 0.06], ["Al", 0.02, 1.58, 2.86]], "0": [["N", -0.77, 0.06, -1.98], ["N", -0.72, -1.68, 1.09], ["N", 2.16, 0.06, 0.05], ["N", -0.71, 1.78, 1.08], ["Al", -0.07, -1.51, -2.68], ["Al", 2.51, 0.05, -1.79], ["Al", 2.49, -1.52, 1.0], ["Al", -0.06, -3.11, 0.08], ["Al", -0.06, 1.6, -2.7], ["Al", 2.51, 1.61, 1.0], ["Al", -2.57, -1.55, 0.99], ["N", -3.16, 0.03, 0.06], ["Al", -2.62, 0.04, -1.8], ["Al", -0.03, 3.2, 0.04], ["Al", -0.05, -1.57, 2.8], ["Al", -2.61, 1.61, 0.98]], "-1": [["N", -0.76, 0.0, -2.02], ["N", -0.7, 1.74, 1.05], ["N", -0.7, -1.74, 1.05], ["N", 2.18, 0.0, 0.01], ["Al", 2.49, -1.56, 0.97], ["Al", 2.49, 1.57, 0.97], ["Al", 2.52, 0.0, -1.81], ["Al", -0.06, -1.55, -2.71], ["Al", -0.06, 1.55, -2.71], ["Al", -2.54, -1.58, 0.96], ["Al", -2.54, 1.58, 0.96], ["Al", -0.06, -3.15, 0.05], ["Al", -0.05, 3.15, 0.05], ["N", -3.16, 0.0, 0.03], ["Al", -2.6, 0.0, -1.81], ["Al", -0.05, -1.6, 2.76]]}}}, "notes": {"on all the methods": ["Charges from +3 to −3 were calculated, in a supercell of 64 atoms whose images lie 9.8 Å apart. There, at one mean-value k-point, away from Γ, VASP relaxed 54 defect structures with PBEsol, and then, with r²SCAN, the best at each charge that the defect held. A relaxation stops, often at its first step in the second functional, once it is predicted to gain under 4 meV more in the first or 8 meV in the second (16 after its first step), and that gain is counted. One that runs out of steps may have up to 50 meV left. The size correction (after Kumagai and Oba) uses a static permittivity of 8.4 to 10.1 by axis. Of the structures in PBEsol, 12 began from random distortions, at charges of +1, 0 and −1. Where PBEsol left other forms near the best there, the lowest few were relaxed in r²SCAN too. Last, one in PBEsol began from the best structure of a nearby charge. That stage found no clearly lower state that is counted.", "Only the nearest neighbours are listed, so longer bonds may be left out.", "Every value leaves out spin–orbit coupling, which in r²SCAN hardly changes the host's gap.", "The host was relaxed with its symmetry kept. On a coarser k-mesh that both codes took, VASP's gap with the supercell's PAW files differs from our DFT code's in HSE06 by −0.011 eV (−0.2%), and in DD-RSH-CAM by −0.051 eV (−0.8%). The conduction-band bottom is set by our DFT code's gap, so depths below it from VASP's cells would change by as much against VASP's own.", "DD-RSH-CAM's share of exact exchange comes from the electronic permittivity in r²SCAN, and wasn't made self-consistent. Fitted to the screening in the random-phase approximation on r²SCAN's bands, its inverse range is 1.42 Å⁻¹.", "The search can still miss a lower structure. In 91 settled defects of a random sample, twelve further random starting structures at each charge that they held lowered the least energy at some Fermi level by over 0.1 eV in 11, in r²SCAN's first supercell. The median of those falls was 0.4 eV (17% of the gap), and the largest 1.9 eV. Counting unstable charges too, 27 of 424 states fell by over 0.1 eV. This record's values include no such further random structures.", "To scale any error here, 0.1 eV is 1.9% of this crystal's gap in HSE06. The tests and other runs of ours that the methods' notes cite mostly used earlier builds of the programs."], "on r²SCAN": ["Aligned by the mean electrostatic potential, HSE06's valence-band top lies 0.62 eV below r²SCAN's, and its conduction-band bottom 0.05 eV above r²SCAN's, whose gap is 4.67 eV with the supercell's settings. Unless it is said below, a deep level stays put while those edges move, so its depth changes by that edge's shift.", "With r²SCAN, VASP also relaxed the states that are stable or nearly so in a larger supercell, of 128 atoms whose images lie 11.9 Å apart, and corrected them likewise. That changed their energies by +0.02 eV at +1, +0.01 eV at 0, −0.01 eV at 0 with the hole trapped and −0.02 eV at −1. The results include those changes, while the structures are the first cell's. Any other charge takes the change of the nearest one that was repeated without a trapped carrier. Counting from the valence-band top, the first cell alone gave (+1/0) unsettled at 0.28 eV; (0/−1) at 1.47 eV.", "At the level (0/−1) the hole is localised on a single N (one with 3 Al and 1 Cd neighbours). Its energy is taken from the orbital that it empties, in the distorted cell with that orbital filled, since r²SCAN would spread it out, and moves with the valence-band top from r²SCAN to HSE06. At a charge of +1 the hole has a wide orbital made of the band's own states, so that hole's energy is counted from the valence-band top, and moves with it from r²SCAN to HSE06.", "At a charge of −1, it has 4 N at 2.16 to 2.18 Å, where Sc had 4 N at 2.02 to 2.07 Å. At a charge of +1, with two unpaired electrons and 58% of the atoms' spin on three N, it has 4 N at 2.08 to 2.18 Å, where Sc had 4 N at 2.02 to 2.07 Å. At a charge of 0 the defect has the localised hole. 44% of its orbital is on one N, with 15% on one Cd and 6% on another N nearby. The first N's 3 bonds to Al, of 1.84 Å, lengthen by 0.05 Å, and its bond to Cd, of 2.16 Å, lengthens by 0.04 Å.", "At a charge of +3 it or the atoms near it can rearrange, but the best such structure that was found misses being stable by 0.69 eV where it comes nearest: it has 4 N at 2.03 to 2.29 Å, where Sc had 4 N at 2.02 to 2.07 Å, and lies 0.4 Å off the site, and 2 N atoms have moved 1.2 Å off their sites, and two N have formed a bond of 1.35 Å.", "These energies put the crystal 84 meV per atom above its competing phases of other formulas, so it is taken as level with them, which narrows the chemical potentials' range or fixes them.", "The following capture's numbers are only for information, and aren't settled, since the carrier is loosely trapped, and in an earlier test in GaN such a one's emission came out 0.8 eV too low, or 23% of its gap. At a charge of 0 the defect can capture an electron from the conduction-band bottom, which frees 3.89 eV. The atoms then move, by 0.9 amu^½ Å in mass-weighted distance, and give 0.55 eV to phonons, so the emission peaks at 3.33 eV. That relaxation includes its change of +0.08 eV from the first supercell to the larger one in r²SCAN. Of the first supercell's 0.47 eV, 0.22 eV is the correction for the cell's size, mostly for the ions' polarisation beyond it. The motion and its forces are only those within the cell. By the forces that set off that motion, the phonons' mean energy is 77 meV, and so the Huang–Rhys factor is 7.2. That makes the band 0.49 eV wide at half its height in the cold, and 0.51 eV at 300 K. The two states' parabolas cross 5.0 eV up, which is the classical barrier to capture without light. Any error in HSE06's gap passes into these energies.", "At a charge of +1 the second hole comes out 1.21 eV less deep than the first, but from plain r²SCAN, which tends to spread such carriers. So that charge may well lie lower, and its energy and levels aren't settled. By this method a hole also traps itself in the perfect crystal, by 0.40 eV, so no more than the rest of its depth binds it to the defect.", "These numbers aren't settled, and are only for information. With the Fermi level at the valence-band top, the formation energy came out at 3.60 eV at a charge of +2 and 2.74 eV at +1. Counted from the valence-band top, the runs put the level (+1/0) at 0.26 eV.", "With the Fermi level at the valence-band top, the formation energy is 17.25 eV at a charge of −3. By these runs that charge is never stable, and in a larger cell the defect may not keep it.", "N₂ is taken as no richer than at 1000 K and 1 bar, and all else is at 0 K. With the Fermi level less than 0.89 eV below the conduction-band bottom its energy is below zero, so it would form until it had pushed the Fermi level back. No growth is in equilibrium with so unstable a crystal. ", "The size correction reaches 1.9 eV in the first supercell, so the energy at a charge of +3 is less sure. In GaN, two holes that spread as far over their neighbours as this one still came out about 0.2 eV too deep, or 6% of its gap, in the larger supercell. HSE06 often makes so wide a gap too narrow, by a few tenths of an eV or, in the widest, by over 2 eV, so levels may lie further from one edge or both than is given, and one just inside the true gap may be missed. The edges' error also passes into the formation energies of charged states, and of those with a shallow or localised carrier.", "The chemical potentials rest on energies at 0 K in r²SCAN, by our DFT code, of the elements, the host and any competing phases, each relaxed within its symmetry and searched for lower magnetic states in small cells. Those phases were picked from lists of known and predicted crystals by earlier calculations and learned potentials' estimates, so one may have been missed. Unmeasured cells that seem to be only the host with a little of the guest weren't counted."], "on HSE06": ["Our DFT code then relaxed the perfect cell and nine of the defect's structures in HSE06, on the same lattice. The perfect cell's atoms moved by up to 0.01 Å, which gained 0.01 eV, and the defect's structures were given the same moves beforehand. The valence-band top and the gap of 5.35 eV are HSE06's by our DFT code for the crystal's own cell, whose atoms were relaxed likewise, but on a k-mesh and with its symmetry kept. That hardly changed the gap.", "The study in r²SCAN has these doubts. At a charge of +1 the second hole comes out 1.21 eV less deep than the first, but from plain r²SCAN, which tends to spread such carriers. So that charge may well lie lower, and its energy and levels aren't settled. By this method a hole also traps itself in the perfect crystal, by 0.40 eV, so no more than the rest of its depth binds it to the defect. The hybrid started only from its structures, so a level beside a charge of +1 isn't settled here either.", "A charge of +2 isn't counted, since its last carriers may belong to the host, and stay near the defect only in so small a cell. But it may be a real state of the defect.", "At each structure's end our DFT code searched for a lower electronic state, with the net spin free. The atoms were held in that search, so it can miss a state that is lower only once they have moved. For the states that count it found none more than 0.03 eV lower.", "With r²SCAN, VASP also relaxed the states that are stable or nearly so in a larger supercell, of 128 atoms whose images lie 11.9 Å apart, and corrected them likewise. That changed their energies by +0.02 eV at +1, −0.01 eV at 0 and −0.02 eV at −1. HSE06 wasn't run in that cell, and its energies at those charges are given the same changes. Any other charge takes the change of the nearest one that was repeated without a trapped carrier. Where its own hole is spread and not trapped, that state takes the change of the one without it.", "As the Fermi level rises through the gap, the defect's charge seems to go from +2 to +1, then 0, then −1. (+2/+1) isn't settled, and came out 0.10 eV above the valence-band top and 5.25 eV below the conduction-band bottom. (+1/0) isn't settled, and came out 0.61 eV above the valence-band top and 4.74 eV below the conduction-band bottom. (0/−1) lies 1.17 eV above the valence-band top and 4.18 eV below the conduction-band bottom.", "Counting from the valence-band top, the study from r²SCAN's energies, in the same gap, has (+1/0) unsettled at 0.26 eV; (0/−1) at 1.46 eV. That study's energy at a charge of 0 isn't plain r²SCAN's, whose self-interaction tends to spread a carrier. The trapped hole's energy is taken from its orbital, as calculated in the same structure without that carrier. Not all of that study's levels are settled.", "At a charge of −1, it has 4 N at 2.15 to 2.18 Å, where Sc had 4 N at 2.02 to 2.06 Å. At a charge of 0, with one unpaired electron and 52% of the atoms' spin on one N, it has 4 N at 2.11 to 2.23 Å, where Sc had 4 N at 2.02 to 2.06 Å. At a charge of +1, with two unpaired electrons and 63% of the atoms' spin on three N, it has 4 N at 2.07 to 2.18 Å, where Sc had 4 N at 2.02 to 2.06 Å. At a charge of +2, with three unpaired electrons and 71% of the atoms' spin on four N and one Cd, it has 4 N at 2.14 to 2.17 Å, where Sc had 4 N at 2.02 to 2.06 Å.", "The defect's own relaxation in HSE06 gained 0.08 eV at +3, 0.02 eV at +2, 0.02 eV at +1, 0.02 eV at 0, 0.00 eV at −1 and 0.02 eV at −3. With self-interaction taken out, the study in r²SCAN traps a hole 1.46 eV from the valence-band top, at a charge of 0. Methods can differ by half an eV or more on such a carrier, even on one structure.", "At a charge of 0 the defect can capture an electron from the conduction-band bottom, which frees 4.18 eV. The atoms then move, by 1.0 amu^½ Å in mass-weighted distance, and give 0.60 eV to phonons, so the emission peaks at 3.58 eV. Of that relaxation, 0.22 eV is the correction for the cell's size, mostly for the ions' polarisation beyond it. The motion and its forces are only those within the cell. By the forces that set off that motion, the phonons' mean energy is 76 meV, and so the Huang–Rhys factor is 8.0. That makes the band 0.50 eV wide at half its height in the cold, and 0.53 eV at 300 K. The two states' parabolas cross 5.3 eV up, which is the classical barrier to capture without light. Any error in HSE06's gap passes into these energies. Stiff modes rule the phonons' mean energy, so the Huang–Rhys factor is a lower bound. This hybrid's light, as it's calculated here, wasn't checked against measurement.", "That near the valence-band top, and at so high a charge, (+2/+1) may not lie in the gap at all, given the error of the correction for the cell's size.", "HSE06 often makes so wide a gap too narrow, by a few tenths of an eV or, in the widest, by over 2 eV, so levels may lie further from one edge or both than is given, and one just inside the true gap may be missed.", "The search can miss holes that are trapped on separate anions, and the hybrid was given a further start for them only where its notes say so, on one choice of atoms. So a state with several holes may lie lower than any here, by some tenths of an eV or more, which would move or add levels on the valence band's side."], "on DD-RSH-CAM": ["Our DFT code then relaxed the perfect cell and nine of the defect's structures in DD-RSH-CAM, on the same lattice. The perfect cell's atoms moved by up to 0.01 Å, which gained 0.01 eV, and the defect's structures were given the same moves beforehand. The valence-band top and the gap of 6.00 eV are DD-RSH-CAM's by our DFT code for the crystal's own cell, whose atoms were relaxed likewise, but on a k-mesh and with its symmetry kept. That hardly changed the gap. DD-RSH-CAM's share of exact exchange falls from 100% at short range to 22% at long range, which is the inverse of the crystal's electronic permittivity, and is half way between at 0.3 Å.", "The study in r²SCAN has these doubts. At a charge of +1 the second hole comes out 1.21 eV less deep than the first, but from plain r²SCAN, which tends to spread such carriers. So that charge may well lie lower, and its energy and levels aren't settled. By this method a hole also traps itself in the perfect crystal, by 0.40 eV, so no more than the rest of its depth binds it to the defect. The hybrid started only from its structures, so a level beside a charge of +1 isn't settled here either.", "A charge of +2 isn't counted, since its last carriers may belong to the host, and stay near the defect only in so small a cell. But it may be a real state of the defect.", "At each structure's end our DFT code searched for a lower electronic state, with the net spin free. The atoms were held in that search, so it can miss a state that is lower only once they have moved. For the states that count it found none more than 0.03 eV lower.", "With r²SCAN, VASP also relaxed the states that are stable or nearly so in a larger supercell, of 128 atoms whose images lie 11.9 Å apart, and corrected them likewise. That changed their energies by +0.02 eV at +1, −0.01 eV at 0 and −0.02 eV at −1. DD-RSH-CAM wasn't run in that cell, and its energies at those charges are given the same changes. Any other charge takes the change of the nearest one that was repeated without a trapped carrier. Where its own hole is spread and not trapped, that state takes the change of the one without it.", "As the Fermi level rises through the gap, the defect's charge seems to go from +2 to +1, then 0, then −1. (+2/+1) isn't settled, and came out 0.68 eV above the valence-band top and 5.32 eV below the conduction-band bottom. (+1/0) isn't settled, and came out 1.14 eV above the valence-band top and 4.87 eV below the conduction-band bottom. (0/−1) lies 1.72 eV above the valence-band top and 4.28 eV below the conduction-band bottom.", "Counting from the valence-band top, the study from r²SCAN's energies, in HSE06's gap of 5.3 eV, has (+1/0) unsettled at 0.26 eV; (0/−1) at 1.46 eV. That puts (0/−1) 3.89 eV below HSE06's conduction-band bottom. That study's energy at a charge of 0 isn't plain r²SCAN's, whose self-interaction tends to spread a carrier. The trapped hole's energy is taken from its orbital, as calculated in the same structure without that carrier. Not all of that study's levels are settled.", "At a charge of −1, it has 4 N at 2.15 to 2.18 Å, where Sc had 4 N at 2.02 to 2.06 Å. At a charge of 0, with one unpaired electron and 60% of the atoms' spin on one N, it has 4 N at 2.11 to 2.28 Å, where Sc had 4 N at 2.02 to 2.06 Å. At a charge of +1, with two unpaired electrons and 70% of the atoms' spin on three N, it has 4 N at 2.07 to 2.20 Å, where Sc had 4 N at 2.02 to 2.06 Å. At a charge of +2, with three unpaired electrons and 69% of the atoms' spin on four N, it has 4 N at 2.15 to 2.19 Å, where Sc had 4 N at 2.02 to 2.06 Å.", "At a charge of +3 it can rearrange, but the best such structure that was found misses being stable by 0.43 eV where it comes nearest: it has 4 N at 2.02 to 2.29 Å, where Sc had 4 N at 2.02 to 2.06 Å, and lies 0.4 Å off the site, and 2 N atoms have moved 1.2 Å off their sites, and two N have formed a bond of 1.26 Å.", "The defect's own relaxation in DD-RSH-CAM gained 0.14 eV at +3, 0.04 eV at +2, 0.04 eV at +1, 0.08 eV at 0, 0.00 eV at −1 and 0.03 eV at −3. With self-interaction taken out, the study in r²SCAN traps a hole 1.46 eV from the valence-band top, at a charge of 0. Methods can differ by half an eV or more on such a carrier, even on one structure.", "At a charge of 0 the defect can capture an electron from the conduction-band bottom, which frees 4.28 eV. The atoms then move, by 1.2 amu^½ Å in mass-weighted distance, and give 0.71 eV to phonons, so the emission peaks at 3.57 eV. Of that relaxation, 0.23 eV is the correction for the cell's size, mostly for the ions' polarisation beyond it. The motion and its forces are only those within the cell. By the forces that set off that motion, the phonons' mean energy is 73 meV, and so the Huang–Rhys factor is 9.7. That makes the band 0.54 eV wide at half its height in the cold, and 0.57 eV at 300 K. The two states' parabolas cross 4.5 eV up, which is the classical barrier to capture without light. Any error in DD-RSH-CAM's gap passes into these energies. Stiff modes rule the phonons' mean energy, so the Huang–Rhys factor is a lower bound. This hybrid's light, as it's calculated here, wasn't checked against measurement.", "The search can miss holes that are trapped on separate anions, and the hybrid was given a further start for them only where its notes say so, on one choice of atoms. So a state with several holes may lie lower than any here, by some tenths of an eV or more, which would move or add levels on the valence band's side."]}, "run_times": ["HSE06 single point, with a search for lower states, in our DFT code, 2 runs (64 atoms): 104 to 113 s each on 8 vCPUs (AMD EPYC, Intel Xeon).", "HSE06 relaxation, with a search for lower states, in our DFT code, 10 runs (64 atoms): 65 to 616 s each on 8 vCPUs (AMD EPYC, Intel Xeon).", "HSE06 band edges of the host in our DFT code (16 atoms): 15 s on 16 vCPUs (AMD EPYC).", "HSE06 relaxation of the host's own cell in our DFT code (16 atoms): 73 s on 8 vCPUs (Intel Xeon).", "HSE06 band edges of the host in our DFT code (16 atoms): 43 s on 8 vCPUs (AMD EPYC).", "DD-RSH-CAM single point, with a search for lower states, in our DFT code, 2 runs (64 atoms): 100 to 198 s each on 8 vCPUs (AMD EPYC).", "DD-RSH-CAM relaxation, with a search for lower states, in our DFT code, 10 runs (64 atoms): 95 to 3,627 s each on 8 vCPUs (AMD EPYC, Intel Xeon).", "DD-RSH-CAM band edges of the host in our DFT code (16 atoms): 23 s on 16 vCPUs (AMD EPYC).", "DD-RSH-CAM relaxation of the host's own cell in our DFT code (16 atoms): 127 s on 8 vCPUs (Intel Xeon).", "DD-RSH-CAM band edges of the host in our DFT code (16 atoms): 192 s on 8 vCPUs (Intel Xeon).", "HSE06 single point of a reference in our DFT code, 2 runs (2 atoms): 32 to 33 s each on 8 vCPUs (AMD EPYC).", "r²SCAN single point, with a search for lower states, in our DFT code, 4 runs (64 atoms): 20 to 93 s each on 8 vCPUs (AMD EPYC, Intel Xeon).", "r²SCAN single point of a reference in our DFT code, 2 runs (2 atoms): 4 to 8 s each on 8 vCPUs (AMD EPYC)."]}